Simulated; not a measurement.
{"formula": "TlNO3", "space_group": "P3_1", "property": "relaxed structure and formation energy", "method": {"name": "r²SCAN", "program": "our DFT code", "known_error": "On oxides and halides in our tests, it missed measured formation enthalpies by 0.07 eV per atom and volumes by 1% on average. Its competing phases and elements may have used any of our builds. Put on one zero, their energies agreed within 0.13 meV per atom in nine of ten, but about one magnetic run in fifty ended in another state."}, "notes": ["A learned potential took the relaxation's first steps, and DFT finished it. No distortion of lower symmetry was looked for, except any that an order of spins or orbitals brings, so the crystal may be unstable against one.", "The values with spin–orbit coupling rest on a further run, with no atom moved. All the others leave it out. In our tests on six compounds, our DFT code and VASP differed by 0.01 eV per atom on average in the coupling's effect on the formation energy.", "The hull is built from a list of measured and predicted phases of these elements, in the same method. Most of those were relaxed by a learned potential and then loosely by DFT, which in a few left the potential's cell as it was.", "Without spin–orbit coupling, which lowers free atoms of Tl, Pb, Bi and Po, the cohesive energy is too high.", "A label such as Tl1 counts that element's sites, in the structure's order.", "The formation energy is relative to hcp Tl, N₂ molecules and O₂ molecules.", "The gap in r²SCAN is typically 20 to 30% too narrow, by our tests.", "With spin–orbit coupling a gap in r²SCAN is usually too narrow, so it needn't be nearer the real one than the gap without."], "caution": "Some of these results are doubtful; see the notes after them.", "values": {"formation_energy_eV_per_atom": -0.592, "energy_above_hull_meV_per_atom": 0, "cohesive_energy_eV_per_atom": 3.67, "band_gap_eV": 3.48, "gap_is_direct": false, "least_direct_gap_eV": 3.55, "density_g_per_cm3": 5.87, "volume_Å3_per_atom": 15.06, "magnetic_order": "none", "formation_energy_with_spin_orbit_eV_per_atom": -0.553, "band_gap_with_spin_orbit_eV": 3.36, "least_direct_gap_with_spin_orbit_eV": 3.41, "dimensions_of_bonding": 3, "is_polar": true, "nearest_neighbours_Å": {"N–O": 1.24, "Tl–O": 2.84}, "neighbours": {"Tl1": "10 O at 2.89 to 3.33 Å [2 more O at 3.46 to 3.53 Å]", "Tl2 and Tl3": "11 O at 2.84 to 3.39 Å [1 more O at 3.58 to 3.62 Å]", "N1, N2 and N3": "3 O at 1.24 to 1.27 Å", "O1": "1 N at 1.25 Å and 3 Tl (1 at 2.84, 1 at 3.25 and 1 at 3.33 Å)", "O2, O5, O6, O8 and O9": "1 N at 1.25 to 1.27 Å and 4 Tl at 2.89 to 3.27 Å", "O3, O4 and O7": "1 N at 1.24 to 1.25 Å and 3 Tl at 2.86 to 3.39 Å"}, "shortest_distances_of_other_pairs_Å": {"Tl–N": 3.42, "Tl–Tl": 3.93}, "lowest_mixture_of_other_formulas": [{"formula": "Tl(NO3)2", "space_group": "P1", "share_of_atoms": 0.6, "formation_energy_eV_per_atom": -0.419, "structure_is_by_analogy": true}, {"formula": "Tl2O3", "space_group": "Ia-3", "share_of_atoms": 0.333, "formation_energy_eV_per_atom": -0.783, "structure_is_from": "the Materials Project"}, {"formula": "N2", "space_group": "Pa-3", "share_of_atoms": 0.067, "formation_energy_eV_per_atom": -0.016, "structure_is_from": "the Materials Project"}], "energy_above_that_mixture_meV_per_atom": -79}, "measured": ["Measured on TlNO3 (Pnma): density 5.56 g/cm³ (294.6 K).", "Measured on TlNO3 (γ, orthorhombic, Pnma): density 5.556 g/cm³ (295 K).", "Measured on TlNO3 (Pnma): density 5.55 g/cm³ (288 to 298 K).", "Measured on TlNO3 (Pnma): formation enthalpy -58.2 kcal/mol (298 K).", "Measured on TlNO3 (orthorhombic, Pnma): formation enthalpy -242 kJ/mol, or -0.502 eV/atom (298 K).", "Measured on TlNO3 (Pnma): formation enthalpy -242.6 kJ/mol (298.15 K).", "Measured on TlNO3 (Pnma): volume 15.61 Å³/atom (300 K, diffraction)."], "structure": {"cell": {"a": 10.357, "c": 7.295}, "sites": [["Tl", "3a", 0.0878, 0.217, 0], ["Tl", "3a", 0.1127, 0.553, 0.3621], ["Tl", "3a", 0.4496, 0.2395, 0.387], ["N", "3a", 0.0959, 0.8902, 0.1439], ["N", "3a", 0.1289, 0.5952, 0.8288], ["N", "3a", 0.4591, 0.2202, 0.9119], ["O", "3a", 0.0215, 0.2504, 0.4391], ["O", "3a", 0.0593, 0.8059, 0.2802], ["O", "3a", 0.0695, 0.461, 0.7879], ["O", "3a", 0.0923, 0.639, 0.9692], ["O", "3a", 0.1147, 0.109, 0.376], ["O", "3a", 0.2297, 0.6915, 0.7261], ["O", "3a", 0.4019, 0.299, 0.9421], ["O", "3a", 0.4256, 0.1378, 0.7739], ["O", "3a", 0.5543, 0.2226, 0.0228]], "relaxed_in": "r²SCAN", "before_relaxation": {"source": "a calculated one from the Materials Project", "space_group": "P3_1", "cell": {"a": 10.274, "c": 7.256}, "sites": [["Tl", "3a", 0.0919, 0.2183, 0], ["Tl", "3a", 0.1113, 0.5508, 0.3602], ["Tl", "3a", 0.4487, 0.2382, 0.3862], ["N", "3a", 0.0975, 0.8921, 0.1473], ["N", "3a", 0.1285, 0.5941, 0.8284], ["N", "3a", 0.4594, 0.2223, 0.9104], ["O", "3a", 0.0156, 0.2471, 0.4407], ["O", "3a", 0.0636, 0.8063, 0.2844], ["O", "3a", 0.0674, 0.4572, 0.7917], ["O", "3a", 0.094, 0.6419, 0.9696], ["O", "3a", 0.1152, 0.1078, 0.3804], ["O", "3a", 0.2288, 0.6894, 0.7208], ["O", "3a", 0.4046, 0.305, 0.9418], ["O", "3a", 0.4231, 0.1386, 0.7709], ["O", "3a", 0.5553, 0.2223, 0.0217]]}}, "notes_on_the_results": {"notes": ["Through its 10 O, Tl1 shares faces with 5 Tl, edges with 1 Tl and 2 N, and corners with 9 Tl and 6 N. Through its 11 O, Tl2 shares faces with 6 Tl, edges with 3 N, and corners with 9 Tl and 5 N. Through its 11 O, Tl3 shares faces with 5 Tl, edges with 1 Tl and 3 N, and corners with 10 Tl and 5 N. Through their 3 O, N1 and N3 each share edges with 3 Tl, and corners with 5 Tl. Through its 3 O, N2 shares edges with 2 Tl, and corners with 6 Tl.", "Another structure of this formula, a measured one (COD 2010258) in space group Pnma, lies 1 meV per atom below the crystal, which counts as a tie, and has nearly the same volume.", "The relaxed crystal is itself among the listed phases, one from the Materials Project, and the Materials Project or the COD lists a sample in its space group.", "No moments survive from a start with parallel spins.", "The band gap is indirect, from L to M. The least direct gap lies at M.", "Its band edges weren't searched for again with spin–orbit coupling, so its gap with that may be too wide."]}, "run_times": {"relaxation_and_ground_state": ["The learned potential PET-MAD, first guess at the structure, which DFT may not use (45 atoms): 23 s on 4 vCPUs (AMD EPYC).", "Our DFT code, r²SCAN single point (45 atoms, 18 k-points, spin-polarised): 13 s on 16 vCPUs (AMD EPYC).", "Our DFT code, r²SCAN single point (45 atoms, 9 k-points): 11 s on 4 vCPUs (AMD EPYC).", "Our DFT code, r²SCAN relaxation, 2 runs (45 atoms): 20 s (80 k-points, 2 steps) and 34 s (18 k-points, 7 steps) on 16 vCPUs (AMD EPYC).", "Our DFT code, r²SCAN single point with band energies, 2 runs (45 atoms, 18 k-points): 21 s (bands at 22 k-points) and 23 s (bands at 21 k-points) on 16 vCPUs (AMD EPYC).", "Our DFT code, r²SCAN+SOC single point with band energies (45 atoms, 9 k-points, bands at 9 k-points): 27 s on 16 vCPUs (AMD EPYC).", "Together these used 39 vCPU-minutes."]}}